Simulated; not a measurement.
{"guest": "Zn", "face": "ScSi(010)", "about": "Zn in place of Sc, from the face inwards. That bears on whether it gathers at the face of a growing film of ScSi, or is buried in it. The face was cut from the crystal with a = 3.98, b = 9.87, c = 3.66 Å, with Sc outermost.", "method": "Plane-wave PAW DFT in VASP 6.6.1, with its usual datasets at 450 eV. rev-vdW-DF2 made the structures, from the proposals of the learned potential PET-MAD. RPBE, BEEF-vdW and r²SCAN+rVV10 are single points on those, with all lengths scaled to each one's own lattice. The face is an ideal one, in a small cell with no other defect, and energies are electronic unless they say otherwise. The slab is Sc24Si24, 12.5 Å thick with its lowest 16 atoms held, in a cell of 0.58 nm² by 26.1 Å. Its k-mesh is 3×3 for structures and 4×4 shifted for energies, which are extrapolated from a Gaussian smearing of 0.2 eV, and have a dipole correction. The slab's runs have no spin, and each state was tested for a magnet from one start in rev-vdW-DF2. Against rev-vdW-DF2's, lengths are +1.2% in RPBE, +0.1% in BEEF-vdW, +0.2% in r²SCAN+rVV10. The guest is counted from solid Zn, and the atom that it replaces from solid Sc, which needn't be in equilibrium with this compound.", "search": "One Sc atom was replaced in each of 3 of its planes. At each site, PET-MAD relaxed 32 starts up to 1.5 Å off the site, and DFT the lowest one or two that stayed within 2.4 Å of it and left the other atoms on theirs. Any structure in which whole planes of the film had slid was set aside, even if lower, since these values are for the unfaulted film. The guest may be lower between the atoms, on top of the face, or where a neighbour has filled the site, none of which is sought here, and nor is any barrier.", "known_errors": ["Our check against measurements, mostly quoted ones, had only lone atoms in pure metals, with no halogen and only two on a lattice site. It added the interstitials' zero-point energies. For the deepest H's energy against the enthalpy of solution in the bulk, in 14 cases (H), rev-vdW-DF2 was off by a mean 0.11 eV (24% of their mean size), and by 21% in the changes between them, which met our mark. The first figure is 42% in RPBE, 52% in BEEF-vdW and 23% in r²SCAN+rVV10. For the face's state against the deepest, beside the enthalpy of segregation, in 15 cases (C, S, Si and H), rev-vdW-DF2 was off by a mean 0.29 eV (23% of their mean size), and by 56% in the changes between them, which missed our mark. The first figure is 25% in RPBE, 25% in BEEF-vdW and 30% in r²SCAN+rVV10. Those on a lattice site were off by 0.70 eV (50%) and 0.75 eV (79%), against measurements that we had marked beforehand as weak.", "In random samples, the differences between a case's states and tops moved by a mean 0.01 eV (1% of their mean size) and at most 0.10 eV, in 174 cases, with two more k-points each way in rev-vdW-DF2. Lone atoms' formation energies then moved by a mean 0.01 eV (1% of their mean size) and at most 0.14 eV, in 171 cases. The Bader charges' grid wasn't tested.", "Our DFT code, a second code with its own datasets, differed on the energies between states and tops by a mean 0.02 eV (1% of their mean size) and at most 0.14 eV, in 122 cases, and in r²SCAN+rVV10 by a mean 0.02 eV (1% of their mean size) and at most 0.15 eV, in 122 cases. It didn't repeat the formation energies.", "On lattice sites, a larger slab moved those differences in rev-vdW-DF2 by a mean 0.11 eV (13% of their mean size) and at most 0.53 eV, in 18 cases, and the formation energies by a mean 0.09 eV (5% of their mean size) and at most 0.59 eV, in 20 cases.", "Between the atoms, a larger slab moved those differences in rev-vdW-DF2 by a mean 0.08 eV (4% of their mean size) and at most 0.37 eV, in 9 cases, and the formation energies by a mean 0.05 eV (4% of their mean size) and at most 0.20 eV, in 9 cases.", "With three times the starts, on the same potential, 1 of 119 states and 1 of 15 tops were new or over 0.05 eV lower."], "sites": [{"site_under_the_outermost_atoms_Å": 0.0, "the_guest_lies": "in the site", "formation_energy_eV": {"rev-vdW-DF2": 1.97, "RPBE": 1.86, "BEEF-vdW": 1.93, "r²SCAN+rVV10": 2.17, "range": "0.31 eV, 16% of their mean size", "signs": "agree"}, "energy_over_that_at_4.8_Å_eV": {"rev-vdW-DF2": -0.7, "RPBE": -0.68, "BEEF-vdW": -0.68, "r²SCAN+rVV10": -0.74, "range": "0.06 eV, 9% of their mean size", "signs": "agree"}, "in_rev-vdW-DF2": {"move_off_the_site_Å": 0.35, "height_over_the_clean_face's_outermost_atoms_Å": -0.35, "nearest_neighbours_Å": {"Si": [2.67, 2.67, 2.71, 2.71, 2.72, 2.72], "Sc": [2.91, 2.91]}, "bader_charge_e": 0.12, "largest_move_of_a_film_atom_Å": 0.06, "it_and_its_neighbours_Å": "Zn 0.00 0.00 -0.35; Si -2.02 0.00 -2.10; Si 2.02 0.00 -2.10; Si -2.01 1.82 -0.40; Si -2.01 -1.83 -0.40; Si 2.01 1.82 -0.40; Si 2.01 -1.83 -0.40; Sc 0.00 1.82 -2.62; Sc 0.00 -1.82 -2.62"}}, {"site_under_the_outermost_atoms_Å": 2.6, "the_guest_lies": "in the site", "formation_energy_eV": {"rev-vdW-DF2": 2.68, "RPBE": 2.53, "BEEF-vdW": 2.62, "r²SCAN+rVV10": 2.91, "range": "0.38 eV, 14% of their mean size", "signs": "agree"}, "energy_over_that_at_4.8_Å_eV": {"rev-vdW-DF2": 0.01, "RPBE": 0.0, "BEEF-vdW": 0.01, "r²SCAN+rVV10": 0.0, "range": "0.01 eV, of values near zero", "signs": "too near zero to tell"}, "in_rev-vdW-DF2": {"move_off_the_site_Å": 0.32, "height_over_the_clean_face's_outermost_atoms_Å": -2.95, "nearest_neighbours_Å": {"Si": [2.53, 2.8, 2.82, 2.82, 2.84]}, "bader_charge_e": 0.15, "largest_move_of_a_film_atom_Å": 0.1, "it_and_its_neighbours_Å": "Zn 0.00 0.00 -2.95; Si -0.01 0.02 -5.48; Si 1.97 -1.79 -2.06; Si -1.99 -1.79 -2.06; Si 1.97 1.82 -2.06; Si -1.99 1.82 -2.06"}}, {"site_under_the_outermost_atoms_Å": 4.8, "the_guest_lies": "in the site", "formation_energy_eV": {"rev-vdW-DF2": 2.67, "RPBE": 2.54, "BEEF-vdW": 2.61, "r²SCAN+rVV10": 2.91, "range": "0.37 eV, 14% of their mean size", "signs": "agree"}, "in_rev-vdW-DF2": {"move_off_the_site_Å": 0.25, "height_over_the_clean_face's_outermost_atoms_Å": -4.57, "nearest_neighbours_Å": {"Si": [2.55, 2.8, 2.8, 2.81, 2.82]}, "bader_charge_e": 0.17, "largest_move_of_a_film_atom_Å": 0.06, "it_and_its_neighbours_Å": "Zn 0.00 0.00 -4.57; Si 0.01 0.01 -2.02; Si -1.96 -1.80 -5.41; Si 1.98 -1.80 -5.41; Si -1.96 1.82 -5.42; Si 1.98 1.82 -5.42"}}], "run_times": ["rev-vdW-DF2 single points on a crystal at several volumes in VASP, 3 runs (2 to 4 atoms): 442 to 665 s each on 16 vCPUs (AMD EPYC).", "RPBE single points on a crystal at several volumes in VASP, 3 runs (2 to 4 atoms): 47 to 237 s each on 16 vCPUs (AMD EPYC).", "BEEF-vdW single points on a crystal at several volumes in VASP, 3 runs (2 to 4 atoms): 263 to 801 s each on 16 vCPUs (AMD EPYC, Intel Xeon).", "r²SCAN+rVV10 single points on a crystal at several volumes in VASP, 3 runs (2 to 4 atoms): 166 to 716 s each on 16 vCPUs (AMD EPYC, Intel Xeon).", "a search with the learned potential PET-MAD, 4 runs (48 atoms): 30 to 54 s each on 16 vCPUs (AMD EPYC, Intel Xeon).", "rev-vdW-DF2 relaxation of a slab in VASP, with the learned potential PET-MAD choosing the steps, 7 runs (48 atoms): 479 to 884 s each on 16 vCPUs (AMD EPYC, Intel Xeon).", "rev-vdW-DF2 single point on a slab in VASP, with Bader's charges by critic2, 4 runs (48 atoms): 404 to 492 s each on 16 vCPUs (AMD EPYC, Intel Xeon).", "RPBE, BEEF-vdW and r²SCAN+rVV10 single points on a slab in VASP, 4 runs (48 atoms): 1,458 to 2,231 s each on 16 vCPUs (AMD EPYC).", "rev-vdW-DF2 test for spin in VASP, 4 runs (48 atoms): 1,075 to 5,402 s each on 16 vCPUs (AMD EPYC, Intel Xeon)."]}